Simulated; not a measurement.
{"formula": "Rb3Cu2MgBr9", "space_group": "P-3m1", "property": "effective masses", "method": {"name": "r²SCAN+rVV10 without spin–orbit coupling or phonons, as the bare bands' conductivity masses, averaged over each edge's carriers at 300 K", "program": "The DFT code and BoltzTraP2 26.3.1", "known_error": "Our tests don't cover masses that fail their checks, or that are from a gap under 0.1 eV."}, "notes": ["Carrier masses, by BoltzTraP2 on the DFT code's bands in r²SCAN+rVV10 without spin–orbit coupling, whose gap is 0.07 eV. They are averaged over the carriers in all of a band edge's valleys at 300 K, with one relaxation time, and over magnetic domains. The figures in these notes are only a guide, and aren't given as values.", "The remaining notes are on the crystal's structure and ground state.", "Without a U, the gap in r²SCAN+rVV10 of a compound with moments on an open d shell can be several times too narrow.", "r²SCAN+rVV10 can choose the wrong magnetic order, or give one to a crystal that really has none."], "caution": "Some of these results are doubtful; see the notes after them.", "structure": {"cell": {"a": 7.322, "c": 8.982}, "sites": [["Rb", "1a", 0, 0, 0], ["Rb", "2d", "1/3", "2/3", 0.3359], ["Cu", "2d", "1/3", "2/3", 0.84], ["Mg", "1b", 0, 0, 0.5], ["Br", "3e", 0.5, 0, 0], ["Br", "6i", 0.1691, 0.8309, 0.672]], "relaxed_in": "r²SCAN+rVV10", "starting_structure": "a calculated one from the Alexandria database"}, "values": {"electron_mass_mₑ": null, "hole_mass_mₑ": null}, "ground_state": {"method": "r²SCAN+rVV10", "program": "dft", "energy_above_hull_meV_per_atom": 43, "magnetic_order": "antiferromagnetic"}, "notes_on_the_results": {"notes": ["Electrons: 0.44 mₑ in the ab plane and 0.67 along c, with a harmonic mean of 0.50. Their density-of-states mass, with all bands and valleys, is 0.66 mₑ. At the edge's own wavevector, the next band of its spin lies 0.48 eV higher. Among the states within 0.1 eV of the edge, that vertical distance falls to zero.", "Holes: 1.08 mₑ in the ab plane and 6.23 along c, with a harmonic mean of 1.49. Their density-of-states mass, with all bands and valleys, is 3.87 mₑ. At the edge's own wavevector, the next band of its spin lies 0.25 eV lower. Among the states within 0.1 eV of the edge, that vertical distance falls to zero.", "The magnetic cell is twice as large as the crystal's primitive cell. That folds the bands, so the next band can be the same one, brought from another wavevector.", "With a gap under 0.1 eV the masses are unsure, since a slight error in the levels could close it, or change a light mass greatly.", "The remaining notes are on the crystal's structure and ground state.", "In its magnetic order, a distortion strains the crystal by up to 1.0% and shifts atoms by up to 0.05 Å, which is averaged out in the structure that is given."]}, "run_times": {"this_property": ["r²SCAN+rVV10 single point with band energies, 8 runs (30 atoms, 144 k-points, spin-polarised): from 2.4 min (bands at 26 k-points) to 6.9 min (bands at 271 k-points) on 16 vCPUs (Intel Xeon), summing to 38 min.", "BoltzTraP2, band interpolation and Boltzmann transport (30 atoms, 20 bands, 711 irreducible k-points): 22 s on 4 vCPUs (AMD EPYC).", "Together these used 10 vCPU-hours."]}}